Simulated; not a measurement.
{"formula": "La6FeAs2", "space_group": "P-62m", "property": "electric field gradients and quadrupole couplings", "method": {"name": "r²SCAN+rVV10", "program": "dft", "known_error": "In our tests on 74 crystals, none a known magnet or with a U, 83 quadrupole couplings lay typically 10% from the measured ones, but small ones can be far off, and in four salts with nearly degenerate d orbitals Fe's Mössbauer splittings were mostly 1.6 to 3 times too large."}, "notes": ["The gradients are for atoms at rest. Vzz is the tensor's principal value of largest size. A coupling is the size of eQVzz/h, for the isotope's tabulated quadrupole moment Q (Stone, IAEA, INDC(NDS)-0833, 2021). A site's number counts its element's sites in the structure's order.", "The remaining notes are on the crystal's structure and ground state.", "r²SCAN puts the magnetic metals Cr, Fe and Co too low in energy beside many of their compounds, so one that has been made can seem unstable, most of all where that element is among its competing phases.", "r²SCAN+rVV10 can give a metal moments that are too large, or that the real one lacks, and can choose the wrong order."], "caution": "Some of these results are doubtful; see the notes after them.", "values": {"sites": {"La1": {"Vzz_1e21_V_per_m2": 10.7, "asymmetry": 0.78, "isotope": "139La", "quadrupole_coupling_size_MHz": 53.5, "highest_NQR_line_MHz": 10.7}, "La2": {"Vzz_1e21_V_per_m2": 6.66, "asymmetry": 0.33, "isotope": "139La", "quadrupole_coupling_size_MHz": 33.2, "highest_NQR_line_MHz": 7.02}, "Fe": {"Vzz_1e21_V_per_m2": -5.6, "asymmetry": 0.11}, "As": {"Vzz_1e21_V_per_m2": -0.54, "asymmetry": 0.5, "Vzz_axis": "along c", "isotope": "75As", "quadrupole_coupling_size_MHz": 4.09, "highest_NQR_line_MHz": 2.13}}}, "structure": {"cell": {"a": 8.043, "c": 4.452}, "sites": [["La", "3f", 0.436, 0, 0], ["La", "3g", 0.7664, 0, 0.5], ["Fe", "1a", 0, 0, 0], ["As", "2d", "1/3", "2/3", 0.5]], "relaxed_in": "r²SCAN+rVV10", "starting_structure": "a calculated one from the Alexandria database"}, "ground_state": {"method": "r²SCAN+rVV10", "program": "dft", "energy_above_hull_meV_per_atom": 93, "magnetic_order": "antiferromagnetic"}, "notes_on_the_results": {"notes": ["By Löwdin's projections, As's p orbital along the axis of Vzz holds 1.30 electrons, and the two across it 1.26 each on average. These counts move charge from anions to cations, so they compare only between sites with like neighbours, and to about 0.03 electron. In our tests an imbalance of under 0.2 electron followed the gradient poorly.", "At La1, La2 and Fe, a coarser mesh of k-points may change the gradient by up to a quarter, or by 0.04 × 10²¹ V/m² where it is small.", "The gradients are those of the magnetic state, whose order, uneven filling of the orbitals or slight distortion can give a site a gradient or an asymmetry that the structure's symmetry forbids. Where it makes a site's atoms differ, the largest is given. Vzz runs from +10.0 to +10.7 at La1 and from +5.79 to +6.66 at La2. An NQR line leaves out the hyperfine field of that order, which would split it.", "The remaining notes are on the crystal's structure and ground state.", "In its magnetic order, a distortion shifts atoms by up to 0.01 Å, which is averaged out in the structure that is given."]}, "run_times": {"this_property": ["r²SCAN+rVV10 single point with electric field gradients, 2 runs (18 atoms, spin-polarised): 2.6 min (180 k-points) and 6.0 min (384 k-points) on 16 vCPUs.", "r²SCAN+rVV10 single point (18 atoms, 180 k-points, spin-polarised): 3.5 min on 16 vCPUs (AMD EPYC).", "Together these used 3.2 vCPU-hours."]}}